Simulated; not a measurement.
{"material": "amorphous Zn₇₉In₂₁ oxide", "nominal_atomic_percent": {"In": 9.98, "O": 52.49, "Zn": 37.53}, "how_its_cells_were_made": "The learned potential PET-MAD-S 1.6 cooled 6 melts of about 100 atoms (starting temperature 2800 to 3200 K) at 61 to 180 K/ps, with its pressure corrected to DFT's, to 45% of their starting temperature, and then to 300 K in a few ps. VASP, in r²SCAN+rVV10 without spin, then relaxed each glass's atoms and volume at 0 K. Springs kept the hot anions from pairing. So fast a quench leaves more disorder than a real glass has, and the composition may really crystallise or unmix.", "cell": "Number 1 of 6. One cell's values scatter about the glass's.", "atoms_in_the_cell": {"In": 10, "O": 53, "Zn": 38}, "structure": {"method": "A learned potential's quench, last relaxed in r²SCAN+rVV10 by our DFT code.", "cubic_cell_side_angstrom": 10.758, "positions_angstrom": {"In": [[6.34, 3.3, 10.32], [8.27, 0.32, 10.53], [3.0, 6.72, 9.31], [5.47, 1.03, 8.12], [7.24, 3.49, 5.17], [8.86, 5.87, 2.36], [2.26, 0.93, 6.49], [0.02, 7.01, 7.96], [5.79, 9.47, 5.7], [2.49, 8.1, 5.91]], "O": [[4.27, 10.61, 9.62], [6.83, 4.99, 9.08], [4.54, 7.86, 5.98], [1.94, 6.15, 5.34], [1.87, 7.45, 2.6], [1.91, 9.89, 5.15], [5.66, 0.07, 4.02], [0.62, 1.85, 2.78], [9.34, 10.71, 8.55], [4.67, 2.78, 9.09], [7.21, 7.71, 6.96], [4.85, 6.29, 3.36], [7.87, 0.37, 1.85], [8.41, 2.0, 3.89], [0.22, 3.94, 4.53], [5.0, 1.75, 1.33], [5.72, 3.05, 3.62], [2.27, 2.69, 0.11], [7.8, 3.42, 1.03], [8.58, 10.14, 5.3], [6.49, 5.16, 6.29], [5.17, 4.69, 0.77], [3.06, 1.64, 4.26], [8.7, 2.64, 6.54], [7.36, 9.24, 10.2], [4.05, 5.58, 7.81], [2.68, 4.17, 2.9], [2.0, 8.16, 7.94], [9.07, 7.4, 9.02], [0.16, 0.95, 6.08], [5.03, 7.48, 9.5], [5.82, 2.49, 6.49], [2.39, 3.05, 6.6], [10.42, 8.45, 6.45], [1.48, 0.28, 8.45], [1.33, 5.47, 8.38], [2.14, 8.26, 10.57], [6.8, 10.39, 7.31], [2.21, 5.51, 0.1], [4.88, 8.97, 1.53], [7.22, 6.79, 1.23], [7.11, 1.58, 9.45], [10.39, 3.22, 9.28], [7.51, 5.09, 3.7], [9.99, 7.45, 1.28], [4.2, 0.18, 6.6], [10.18, 1.21, 0.34], [6.83, 8.18, 4.24], [9.64, 5.54, 6.85], [10.72, 10.08, 3.12], [2.7, 10.72, 1.73], [10.37, 4.72, 1.37], [9.7, 7.0, 4.06]], "Zn": [[4.0, 2.59, 2.8], [10.55, 10.04, 5.05], [7.62, 0.03, 3.8], [4.85, 1.54, 5.13], [8.55, 8.08, 5.34], [8.54, 7.8, 0.08], [5.32, 4.09, 7.61], [0.01, 1.32, 9.16], [0.68, 3.78, 2.59], [3.83, 1.57, 10.47], [9.69, 3.8, 7.63], [7.04, 2.2, 2.34], [9.55, 3.26, 0.33], [3.33, 4.25, 0.96], [2.57, 9.66, 9.29], [6.1, 6.17, 10.49], [0.96, 6.73, 0.86], [0.04, 8.21, 2.94], [10.02, 2.31, 5.0], [6.0, 7.76, 2.51], [7.85, 5.95, 7.68], [1.35, 1.24, 1.05], [6.1, 6.43, 4.9], [7.91, 8.98, 8.28], [2.49, 4.92, 6.87], [5.39, 7.02, 7.55], [5.89, 4.8, 2.59], [2.94, 6.1, 3.52], [1.33, 4.08, 9.75], [4.79, 0.01, 2.22], [10.68, 5.75, 5.14], [1.83, 0.21, 3.48], [2.06, 3.29, 4.73], [9.71, 0.88, 2.44], [0.09, 9.93, 7.58], [8.4, 0.73, 6.87], [2.89, 8.75, 1.54], [5.41, 9.2, 10.39]]}}, "density": {"method": "The volume that VASP's r²SCAN+rVV10 gave after the learned potential's quench.", "known_error": "It was 4% from the measured density (root mean square) in 45 oxide glasses and dense films.", "g_per_cm3": 5.98}, "thermal_conductivity": {"method": "Calculated by the harmonic theory of Allen and Feldman, in r²SCAN+rVV10 without spin, by our plane-wave PAW DFT code. That relaxed the cell's atoms again at its volume, to 0.003 eV/Å, and found its force constants by perturbation theory, at 500 eV and Γ. They were interpolated to 4×4×4 wavevectors, with the long-ranged forces of the Born charges. A mode's diffusivity sums its couplings to the others by the heat flux, and we gave that sum's delta function a Gaussian's standard deviation of 0.9 meV, which is four spacings of the lower half of the modes. The modes have Bose–Einstein statistics, and the structure is frozen at every temperature. Anharmonicity, the long free paths of sound waves, any electrons' heat and a film's interfaces are left out.", "known_error": "It usually reads low, and it failed its check on films. For about 55 bulk oxide glasses at room temperature, it gave a median 0.8 of the measured value, and 0.65 to 1.1 for eight in ten. About a quarter of those were measured as diffusivities, which we multiplied by our own heat capacities. For 19 oxide and nitride films the median was 0.8 too, but that range was 0.5 to 1.6, and it predicted the changes between one laboratory's films no better than assuming none. In–Zn and In–Ga–Zn oxides read 0.45 to 0.75, and no oxide of Hf or Zr could be checked. Other temperatures are nearly unchecked, and the cold values can be much lower still, as Si₃N₄'s was at 100 K.", "at_300_k_w_per_m_k": 0.825, "along_x_y_and_z_at_300_k_w_per_m_k": [0.797, 0.848, 0.829], "by_temperature_w_per_m_k": {"100 K": 0.489, "150 K": 0.631, "200 K": 0.723, "250 K": 0.784, "300 K": 0.825, "400 K": 0.873, "500 K": 0.898, "600 K": 0.912}}, "dielectric_response": {"method": "Perturbation theory in r²SCAN+rVV10 by our DFT code, on a shifted 2×2×2 mesh, with the ions' part from the harmonic modes at Γ. One soft mode can dominate that part in a cell.", "known_error": "These weren't themselves checked against measurements. In 356 oxide cells both constants were a median 2% above those of a method in VASP, whose static constant erred by about 25% against measured oxides. That one was 1.6 to 1.8 times too high for five of nine films with much La or Zr, and only 0.4 to 0.6 of the four highest measured constants, those of Nb₂O₅, SrTa₂O₆, LaLuO₃ and a bismuth borate.", "electronic_dielectric_constant": 4.45, "static_dielectric_constant": 14.7, "mean_born_charges_e": {"In": 3.19, "O": -2.12, "Zn": 2.11}}, "notes_on_the_results": {"remarks": ["1 of the 6 melts showed Bragg peaks at first, and ended amorphous only when cooled again, faster."]}, "run_times": ["r²SCAN+rVV10 relaxation, perturbation theory with a field and Allen–Feldman sums in our DFT code (101 atoms): 772 s on 16 vCPUs (AMD EPYC)."]}